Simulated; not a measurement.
{"formula": "Fe4Ni", "space_group": "I4/m", "property": "magnetic ground state among collinear orders", "method": {"name": "r²SCAN", "program": "dft", "known_error": "On metals of V to Ni other than oxides and halides in our tests, it told rightly whether a magnet has a net moment or is an antiferromagnet in 82 of 96, made strong magnets' net moments 14% too large on average, and gave moments to 13 of 22 that have no magnetic order. Its competing phases and elements may have used any of our builds. Put on one zero, their energies agreed within 0.13 meV per atom in nine of ten, but about one magnetic run in fifty ended in another state."}, "notes": ["The moments are spins alone, and a site's is that within a sphere whose radius is about 0.4 of its atom's shortest bond.", "Moments that are too large can reverse the polarisation's sign, as they do in iron.", "r²SCAN puts the magnetic metals Cr, Fe and Co too low in energy beside many of their compounds, so one that has been made can seem unstable, most of all where that element is among its competing phases.", "In our tests r²SCAN made most magnetic metals' net moments too large, a few by over half. A weak moment can be several times too large, and even a large one may not be real."], "caution": "Some of these results are doubtful; see the notes after them.", "structure": {"cell": {"a": 6.34, "c": 2.888}, "sites": [["Fe", "8h", 0.1998, 0.3994, 0], ["Ni", "2a", 0, 0, 0]], "relaxed_in": "r²SCAN", "starting_structure": "a calculated one from the Alexandria database"}, "values": {"magnetic_order": "ferromagnetic", "kind_of_order_is_decided_in_this_method": true, "net_moment_μB_per_formula_unit": 11.94, "magnetisation_T": 2.4, "site_moments_μB": {"Fe": 2.88, "Ni": 1.0}, "spin_polarisation_at_fermi_level_percent": -57, "list_of_orders": [{"order": "parallel spins", "energy_meV_per_magnetic_atom": 0}, {"order": "spins opposed in 1/4 of the Fe–Fe pairs at 2.47 Å and 1/4 at 2.84 Å", "energy_meV_per_magnetic_atom": 182}, {"order": "spins opposed in 1/3 of the Fe–Fe pairs at 2.47 Å and 2/3 at 2.84 Å", "energy_meV_per_magnetic_atom": 205}, {"order": "spins opposed in half of the Fe–Fe pairs at 2.47 Å and 1/3 at 2.84 Å", "energy_meV_per_magnetic_atom": 252}, {"order": "spins opposed in all of the Fe–Fe pairs at 2.47 Å and none at 2.84 Å", "energy_meV_per_magnetic_atom": 517}]}, "measured": ["Measured on Fe0.8Ni0.2 (alloy): saturation moment per atom 2.22 μB."], "ground_state": {"method": "r²SCAN", "program": "dft", "energy_above_hull_meV_per_atom": 11}, "notes_on_the_results": {"notes": ["By their coarse meshes of k-points, the list's energies can be several meV off.", "The polarisation is averaged over about 0.1 eV, and is negative since it favours the minority spin.", "This is the lowest state found from 12 collinear starts. The list's distances and energies, per Fe or Ni atom, are from rougher runs with fewer k-points, on the structure relaxed from parallel spins. With the two compared states relaxed and with the full k-points, the best other state of short period (spins opposed in 1/3 of the pairs at 2.47 Å and 2/3 at 2.84 Å) lies 198 meV per Fe or Ni atom higher. An order that turns over less often, as with two layers up and two down, or unevenly, as with one spin in four, lies closer to parallel spins, at +182 meV per Fe or Ni atom in the rougher runs, but isn't counted as the best other state. The list leaves out further states, from +223 up."]}}